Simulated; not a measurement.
{"formula": "Cs2LiAgF6", "space_group": "P-3m1", "property": "effective masses", "method": {"name": "r²SCAN without spin–orbit coupling or phonons, as the bare bands' conductivity masses, averaged over each edge's carriers at 300 K", "program": "The DFT code and BoltzTraP2 26.3.1"}, "notes": ["A carrier's mass is the harmonic mean over directions.", "The distance to the next band is the least at one k-point, among the states within 0.1 eV of the edge.", "A density-of-states mass is that of one band with both spins which would hold as many carriers.", "Spin–orbit coupling splits a degenerate valence top, and can make the holes' density-of-states mass lighter.", "The moments are held in their order, which a real crystal may have lost at 300 K. Another order, even of nearly the same energy, can halve or double a heavy mass.", "Values are capped at 50 mₑ. A heavier mass is only rough, and the interpolation's noise can make it far too light.", "The remaining notes are on the crystal's structure and ground state.", "r²SCAN can choose the wrong magnetic order, or give one to a crystal that really has none."], "caution": "Some of these results are doubtful; see the notes after them.", "structure": {"cell": {"a": 6.258, "c": 5.26}, "sites": [["Cs", "2d", "1/3", "2/3", 0.2281], ["Li", "1a", 0, 0, 0], ["Ag", "1b", 0, 0, 0.5], ["F", "6i", 0.1465, 0.8535, 0.7548]], "relaxed_in": "r²SCAN", "starting_structure": "a calculated one, made by putting other elements into a structure from the Materials Project or the Crystallography Open Database and relaxing it with the learned potential PET-OMat"}, "values": {"electron_mass_mₑ": 36, "electron_masses_by_direction_mₑ": {"in the ab plane": 31, "along c": "over 50"}, "electron_density_of_states_mass_mₑ": 23, "effective_density_of_conduction_states_at_300_K_per_cm3": 2.8e+21, "conduction_bottom_at": "L", "distance_to_the_next_conduction_band_of_its_spin_eV": 0.0, "distance_to_the_conduction_bottom_of_the_other_spin_eV": 4.93, "hole_mass_mₑ": 40, "hole_masses_by_direction_mₑ": {"in the ab plane": 46, "along c": 31}, "hole_density_of_states_mass_mₑ": 21, "effective_density_of_valence_states_at_300_K_per_cm3": 2.4e+21, "valence_top_at": "Γ", "distance_to_the_next_valence_band_of_its_spin_eV": 0.0, "distance_to_the_valence_top_of_the_other_spin_eV": 0.89}, "ground_state": {"method": "r²SCAN", "program": "dft", "energy_above_hull_meV_per_atom": 19, "magnetic_order": "ferromagnetic", "kind_of_order_is_decided_in_this_method": false}, "notes_on_the_results": {"notes": ["Electrons, whose edge lies at L: 30.9 mₑ in the ab plane and 53 along c, with a harmonic mean of 35.9. Their density-of-states mass, that of one band with both spins which would hold as many carriers as all their valleys do, is 22.9 mₑ. At the edge's own wavevector, the next band of its spin lies 0.06 eV higher. Among the states within 0.1 eV of the edge, that vertical distance falls to zero. The other spin's edge lies about 4.93 eV higher.", "Two bands of one spin meet at the valence top, to within 5 meV.", "The gap of these bands, 1.46 eV, is well under HSE06's, 2.98, so their edges may be other states than the real ones, or have other shapes.", "The remaining notes are on the crystal's structure and ground state.", "The magnetic order is undecided, since the lowest states are too close to rank with confidence.", "Without a U, the gap in r²SCAN of a compound with moments on an open d shell can be several times too narrow."], "on_the_method": {"known_error": "We have no test on magnets or on bands as narrow as its electrons' and holes', whose masses depend strongly on the functional, and whose real carriers often hop as small polarons."}}, "run_times": {"this_property": ["r²SCAN single point with band energies, 4 runs (10 atoms, 252 k-points, spin-polarised): from 9 s (bands at 55 k-points) to 32 s (bands at 51 k-points) on 16 vCPUs (Intel Xeon), summing to 75 s.", "r²SCAN single point with band energies (10 atoms, 252 k-points, bands at 2 k-points, spin-polarised): 22 s on 4 vCPUs (Intel Xeon).", "BoltzTraP2, band interpolation and Boltzmann transport (10 atoms, 4 bands, 66 irreducible k-points): 4 s on 4 vCPUs (Intel Xeon).", "Together these used 22 vCPU-minutes."]}}